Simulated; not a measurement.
{"formula": "V4SnSiC2", "space_group": "P-6m2", "property": "relaxed structure and formation energy", "method": {"name": "r²SCAN", "program": "dft", "known_error": "On magnetic metals in our tests, it missed measured formation enthalpies by 0.08 eV per atom and volumes by 2% on average. Its competing phases and elements may have used any of our builds. Put on one zero, their energies agreed within 0.13 meV per atom in nine of ten, but about one magnetic run in fifty ended in another state."}, "notes": ["A learned potential took the relaxation's first steps, and DFT finished it. No distortion of lower symmetry was looked for, except any that an order of spins or orbitals brings, so the crystal may be unstable against one.", "The values with spin–orbit coupling rest on a further run, with no atom moved and the spins started along c. All the others leave it out.", "The hull is built from a list of measured and predicted phases of these elements, in the same method. Most of those were relaxed by a learned potential and then loosely by DFT, which in a few left the potential's cell as it was.", "In our tests the cohesive energies of 22 transition metals missed by 0.4 eV per atom on average, and a compound carries its elements' errors in proportion.", "The states at the Fermi level are averaged over about 0.1 eV.", "A label such as V1 counts that element's sites, in the structure's order.", "Our list of phases has no other structure of this formula, so none was compared.", "r²SCAN puts grey tin, the reference for Sn, about 0.1 eV per atom too far below white tin, the metal (against the real difference in Mehl et al., arXiv:2010.07168). So a metal's formation energy can be about 0.1 eV too high for each Sn atom, as our fit to measured intermetallics also finds, with a wide scatter. That changes its energy above the hull only where elemental Sn is a competing phase."], "caution": "Some of these results are doubtful; see the notes after them.", "structure": {"cell": {"a": 3.028, "c": 12.378}, "sites": [["V", "2g", 0, 0, 0.3528], ["V", "2h", "1/3", "2/3", 0.1816], ["Sn", "1a", 0, 0, 0], ["Si", "1d", "1/3", "2/3", 0.5], ["C", "2i", "2/3", "1/3", 0.2647]], "relaxed_in": "r²SCAN", "before_relaxation": {"source": "a calculated one from the Open Quantum Materials Database", "space_group": "P-6m2", "cell": {"a": 3.028, "c": 12.492}, "sites": [["V", "2g", 0, 0, 0.3516], ["V", "2h", "1/3", "2/3", 0.1811], ["Sn", "1a", 0, 0, 0], ["Si", "1d", "1/3", "2/3", 0.5], ["C", "2i", "2/3", "1/3", 0.2644]]}}, "values": {"formation_energy_eV_per_atom": -0.466, "energy_above_hull_meV_per_atom": 117, "cohesive_energy_eV_per_atom": 5.7, "band_gap_eV": 0.0, "states_at_fermi_level_per_eV_per_atom": 0.62, "unenhanced_sommerfeld_coefficient_mJ_per_K2_per_mol_of_atoms": 1.47, "density_g_per_cm3": 6.33, "volume_Å3_per_atom": 12.28, "magnetic_order": "ferromagnetic", "kind_of_order_is_decided_in_this_method": false, "net_moment_μB_per_formula_unit": 0.65, "formation_energy_with_spin_orbit_eV_per_atom": -0.466, "band_gap_with_spin_orbit_eV": 0.0, "states_at_fermi_level_with_spin_orbit_per_eV_per_atom": 0.63, "dimensions_of_bonding": 3, "is_polar": false, "nearest_neighbours_Å": {"V–C": 2.03, "V–Si": 2.53, "V–Sn": 2.85}, "neighbours": {"V1": "3 C at 2.06 Å, 3 Si at 2.53 Å and 9 V (3 at 2.75 and 6 at 3.03 Å)", "V2": "3 C at 2.03 Å, 9 V (3 at 2.75 and 6 at 3.03 Å) and 3 Sn at 2.85 Å", "Sn": "6 V at 2.85 Å and 6 Sn at 3.03 Å [anticuboctahedron]", "Si": "6 V at 2.53 Å [trigonal prism]", "C": "6 V (3 at 2.03 and 3 at 2.06 Å) [CV₆ octahedron, angles 84 to 97°]"}, "shortest_distances_of_other_pairs_Å": {"Si–Si": 3.03}, "lowest_mixture_of_other_formulas": [{"formula": "V6C5", "space_group": "P3_112", "share_of_atoms": 0.412, "formation_energy_eV_per_atom": -0.662, "structure_is_from": "the Materials Project"}, {"formula": "V3SiC", "space_group": "Pnma", "share_of_atoms": 0.25, "formation_energy_eV_per_atom": -0.657, "structure_is_by_analogy": true}, {"formula": "V10Si6C", "space_group": "P-31m", "share_of_atoms": 0.212, "formation_energy_eV_per_atom": -0.683, "structure_is_by_analogy": true}, {"formula": "Sn", "share_of_atoms": 0.125}], "energy_above_that_mixture_meV_per_atom": 117}, "notes_on_the_results": {"notes": ["Through its 3 C, each V shares edges with 3 V, and corners with 9 V (V–C–V 95 to 179°). That count leaves out Sn and Si.", "The formation energy is relative to bcc V, grey Sn, diamond Si and graphite.", "The magnetic order is undecided, since the lowest states are too close to rank with confidence. DFT often gives a metal weak moments that the real one lacks, so this one's may not be real."]}, "run_times": {"relaxation_and_ground_state": ["The learned potential PET-OMat, first guess at the structure, which DFT may not use (8 atoms): 7 s on 4 vCPUs (Intel Xeon).", "r²SCAN single point, 10 runs: from 11 s (8 atoms, 432 k-points, light settings) to 47 s (16 atoms, 288 k-points, spin-polarised, light settings) on 4 vCPUs (Intel Xeon), summing to 5.0 min.", "r²SCAN single point, 5 runs (16 atoms, spin-polarised): from 11 s (512 k-points) to 32 s (288 k-points, light settings) on 16 vCPUs, summing to 1.8 min.", "r²SCAN relaxation, 4 runs (spin-polarised): from 12 s (8 atoms, 1,024 k-points, 4 steps) to 1.8 min (16 atoms, 512 k-points, 4 steps) on 16 vCPUs, summing to 2.6 min.", "r²SCAN single point with band energies (8 atoms, 1,024 k-points, bands at 216 k-points, spin-polarised): 27 s on 16 vCPUs (Intel Xeon).", "r²SCAN single point with density of states (8 atoms, 300 k-points, 2,400-point k-mesh for the density of states, spin-polarised): 25 s on 16 vCPUs (Intel Xeon).", "r²SCAN+SOC single point with density of states (8 atoms, 300 k-points, 2,400-point k-mesh for the density of states): 35 s on 16 vCPUs (Intel Xeon).", "Together these used 1.9 vCPU-hours."]}}